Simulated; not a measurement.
{"formula": "Ti2VSi6", "space_group": "C222", "property": "electric field gradients and quadrupole couplings", "method": {"name": "r²SCAN", "program": "our DFT code", "known_error": "In our tests on 74 crystals, 83 quadrupole couplings of various elements lay typically 10% from the measured ones, and within 25% four times in five, though small ones can be far off."}, "notes": ["The gradients are for atoms at rest. Vzz is the tensor's principal value of largest size. A coupling is the size of eQVzz/h, for the isotope's tabulated quadrupole moment Q (Stone, IAEA, INDC(NDS)-0833, 2021). A site's number counts its element's sites in the structure's order."], "caution": "Some of these results are doubtful; see the notes after them.", "structure": {"cell": {"a": 4.636, "b": 8.073, "c": 6.471}, "sites": [["Ti", "4k", 0.25, 0.25, 0.6658], ["V", "2a", 0, 0, 0], ["Si", "4g", 0, 0.3359, 0], ["Si", "8l", 0.2423, 0.4211, 0.3298]], "relaxed_in": "r²SCAN", "starting_structure": "a calculated one from the Alexandria database"}, "values": {"sites": {"Ti": {"Vzz_1e21_V_per_m2": -1.48, "asymmetry": 0.55, "isotope": "49Ti", "quadrupole_coupling_size_MHz": 8.85, "highest_NQR_line_MHz": 1.84}, "V": {"Vzz_1e21_V_per_m2": 1.45, "asymmetry": 0.3, "Vzz_axis": "along b (towards a neighbouring Si)", "isotope": "51V", "quadrupole_coupling_size_MHz": 1.83, "highest_NQR_line_MHz": 0.388}, "Si1": {"Vzz_1e21_V_per_m2": -2.9, "asymmetry": 0.13}, "Si2": {"Vzz_1e21_V_per_m2": -1.96, "asymmetry": 0.51}}}, "ground_state": {"method": "r²SCAN", "program": "our DFT code", "energy_above_hull_meV_per_atom": 27, "magnetic_order": "none"}, "repeats": [{"of": "a calculation of field gradients", "report": ["Electric field gradients at V, by VASP in r²SCAN, for the crystal at rest. Vzz is the tensor's principal value of largest size, in 10²¹ V/m², and η its asymmetry. C_Q is the size of eQVzz/h, for ⁵¹V, which has spin 7/2 and Q = −52 mb. Every atom is held where it was in our DFT code's calculation of the field gradients.", "V: Vzz = +1.49 along b (towards a neighbouring Si) and η = 0.31, so ⁵¹V has C_Q = 1.87 MHz and its highest NQR line at 0.397 MHz.", "Vzz at other sites: Ti −1.51, Si1 −3.02, Si2 −2.02.", "In our tests in r²SCAN, gradients of over 10²¹ V/m² differed between the two codes by 2.5% in the median, and by 14% or more at one site in ten.", "The number of sites follows from the structure, which the repeat holds, so it isn't checked."]}], "notes_on_the_results": {"notes": ["By Löwdin's projections, V's d orbitals hold 4.16 electrons, and dxy + dx²−y² − (dxz + dyz)/2 − dz² is +0.08, with z along the axis of Vzz. These counts move charge from anions to cations, so they compare only between sites with like neighbours, and to about 0.03 electron. A positive imbalance makes Vzz more positive, but uneven p orbitals, which aren't counted, often outweigh it.", "At Ti, Si1 and Si2, a coarser mesh of k-points may change the gradient by up to a quarter, or by 0.04 × 10²¹ V/m² where it is small."]}, "run_times": {"this_property": ["Our DFT code, r²SCAN single point with electric field gradients, 2 runs (9 atoms): 15 s (1,764 k-points) and 20 s (3,300 k-points) on 16 vCPUs (AMD EPYC).", "Our DFT code, r²SCAN single point (9 atoms, 756 k-points): 32 s on 4 vCPUs (AMD EPYC).", "Together these used 11 vCPU-minutes."]}}